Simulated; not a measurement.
{"formula": "KCaReH9", "space_group": "Pnma", "property": "electric field gradients and quadrupole couplings", "method": {"name": "r²SCAN", "program": "dft", "known_error": "In our tests on 74 crystals, 83 quadrupole couplings of various elements lay typically 10% from the measured ones, and within 25% four times in five, though small ones can be far off."}, "notes": ["The gradients are for atoms at rest. Vzz is the tensor's principal value of largest size. A coupling is the size of eQVzz/h, for the isotope's tabulated quadrupole moment Q (Stone, IAEA, INDC(NDS)-0833, 2021). A site's number counts its element's sites in the structure's order. The gradients are calculated with harder PAW data than usual, which can change the gradients at elements other than Re by about a tenth.", "Spin–orbit coupling is left out, which can move the gradients at and beside Re. In our tests it moved some heavy elements' by next to nothing, and Bi's in Bi₂Se₃ by over half.", "Our tests had no ²H."], "structure": {"cell": {"a": 9.3, "b": 5.081, "c": 9.989}, "sites": [["K", "4c", 0.0285, 0.25, 0.1542], ["Ca", "4c", 0.1231, 0.25, 0.5705], ["Re", "4c", 0.2731, 0.25, 0.8653], ["H", "4c", 0.0949, 0.25, 0.8489], ["H", "4c", 0.3774, 0.25, 0.0245], ["H", "4c", 0.3659, 0.25, 0.7198], ["H", "8d", 0.0914, 0.5052, 0.3703], ["H", "8d", 0.1994, 0.0243, 0.9729], ["H", "8d", 0.2177, -0.0007, 0.7656]], "relaxed_in": "r²SCAN", "starting_structure": "a guess, made by putting other elements into another crystal's structure, and relaxing or resizing it with learned potentials"}, "values": {"sites": {"K": {"Vzz_1e21_V_per_m2": -0.93, "asymmetry": 0.15, "isotope": "39K", "quadrupole_coupling_size_MHz": 1.36, "highest_NQR_line_MHz": 0.683}, "Ca": {"Vzz_1e21_V_per_m2": -1.23, "asymmetry": 0.12, "isotope": "43Ca", "quadrupole_coupling_size_MHz": 1.21, "highest_NQR_line_MHz": 0.26}, "Re": {"Vzz_1e21_V_per_m2": 5.91, "asymmetry": 0.4, "Vzz_axis": "along a (towards a neighbouring H)", "isotope": "187Re", "quadrupole_coupling_size_MHz": 277, "highest_NQR_line_MHz": 80.8}, "H1": {"Vzz_1e21_V_per_m2": 1.26, "asymmetry": 0.06, "isotope": "2H", "quadrupole_coupling_size_MHz": 0.087, "highest_NQR_line_MHz": 0.067}, "H2": {"Vzz_1e21_V_per_m2": 0.29, "asymmetry": 0.38, "isotope": "2H", "quadrupole_coupling_size_MHz": 0.02, "highest_NQR_line_MHz": 0.017}, "H3": {"Vzz_1e21_V_per_m2": 1.16, "asymmetry": 0.07, "isotope": "2H", "quadrupole_coupling_size_MHz": 0.081, "highest_NQR_line_MHz": 0.062}, "H4": {"Vzz_1e21_V_per_m2": 0.68, "asymmetry": 0.08, "isotope": "2H", "quadrupole_coupling_size_MHz": 0.047, "highest_NQR_line_MHz": 0.036}, "H5": {"Vzz_1e21_V_per_m2": 1.1, "asymmetry": 0.19, "isotope": "2H", "quadrupole_coupling_size_MHz": 0.076, "highest_NQR_line_MHz": 0.06}, "H6": {"Vzz_1e21_V_per_m2": 1.11, "asymmetry": 0.02, "isotope": "2H", "quadrupole_coupling_size_MHz": 0.076, "highest_NQR_line_MHz": 0.058}}}, "ground_state": {"method": "r²SCAN", "program": "dft", "energy_above_hull_meV_per_atom": 52, "magnetic_order": "none"}, "notes_on_the_results": {"notes": ["By Löwdin's projections, Re's d orbitals hold 6.09 electrons, and dxy + dx²−y² − (dxz + dyz)/2 − dz² is +0.08, with z along the axis of Vzz. These counts move charge from anions to cations, so they compare only between sites with like neighbours, and to about 0.03 electron. A positive imbalance makes Vzz more positive, but uneven p orbitals, which aren't counted, often outweigh it.", "At K, Ca, H1, H2, H3, H4, H5 and H6, a coarser mesh of k-points may change the gradient by up to a quarter, or by 0.04 × 10²¹ V/m² where it is small.", "The remaining notes are on the crystal's structure and ground state.", "The ground state's Fermi level lies about 0.6 eV above a gap of about 4.3 eV, with 4 electrons between them for every 48 atoms."]}, "run_times": {"this_property": ["r²SCAN single point with electric field gradients, 2 runs (48 atoms, 800 eV cutoff): 16 s (108 k-points) and 78 s (224 k-points) on 16 vCPUs.", "r²SCAN single point (48 atoms, 192 k-points): 14 s on 16 vCPUs (AMD EPYC).", "Together these used 29 vCPU-minutes."]}}